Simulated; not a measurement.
{"formula": "Fe2O3", "space_group": "R-3c", "property": "core-level shift in X-ray photoemission", "of": {"line": "O 1s", "reference": "IrO₂, in space group 136"}, "method": {"name": "r²SCAN without a U or spin–orbit coupling, with a core electron taken out of one atom in a supercell of 80 atoms, and the valence electrons relaxed (ΔSCF). Our own script subtracts the reference crystal's result", "program": "VASP 6.6.1, with our DFT code and pydefect 0.10.1 for a charged supercell's images", "known_error": "Our only tests on magnets were ten lines of Fe, Co, Ni, NiO, Co₃Sn₂S₂, CuBi₂O₄ and VN (to which r²SCAN gives moments), of which divalent Cu's lay 1.5 eV below the measured one, and the others from 0.7 below to 0.4 above, while in ionic oxides without moments most lines were about 1 eV too high."}, "notes": ["The spins were started in the crystal's antiferromagnetic order, but without its U. The reference, IrO₂, is calculated with no moments allowed, so any shift includes what the moments themselves do.", "The hole leaves the supercell charged. The screening part includes a correction of +0.25 eV for its periodic images, with the electrons' permittivity of 8.1 to 9.3 that our DFT code gives in PBEsol+U.", "Counted from the valence band's top, as the known error's measurements of such crystals are too, a shift tells as much of that top as of the atom's charge. Counted from the Fermi level, as most spectra are, the line would lie higher by up to that top's real distance from the conduction band. The top is r²SCAN's, whose error differs between kinds of state, so a small shift between two crystals with unlike tops may be the functional's.", "A positive shift is a higher binding energy than the reference's. The initial-state part is from the level's depth in the ground state, and the screening part is positive where the hole is screened less well than in the reference. Satellites, vibrations and surfaces are left out.", "The level's depth is from the crystal's own cell, and the screening part from two runs of the supercell with the same settings, with the hole and without. There the hole's atom is a species of its own, and the others may have softer PAW files.", "The reference was calculated at its measured structure.", "The remaining notes are on the crystal's structure and ground state.", "In our tests on oxides, the gap in r²SCAN with a U missed measured ones by 0.5 eV on average, and was about as often too wide as too narrow.", "r²SCAN+U can choose the wrong magnetic order, or give one to a crystal that really has none."], "values": {"binding_energy_from_the_valence_band_top_eV": 528.51, "binding_energy_shift_eV": -1.49, "initial_state_part_eV": -2.11, "screening_part_eV": 0.62, "counted_from": "the valence band's top", "reference_counted_from": "the Fermi level"}, "structure": {"cell": {"a": 5.048, "c": 13.785}, "sites": [["Fe", "12c", 0, 0, 0.145], ["O", "18e", 0.3055, 0, 0.25]], "relaxed_in": "r²SCAN+U (U = 2.5 eV on Fe)", "starting_structure": "a measured one from the Crystallography Open Database"}, "ground_state": {"method": "r²SCAN+U", "program": "our DFT code", "energy_above_hull_meV_per_atom": 0, "magnetic_order": "antiferromagnetic"}, "run_times": {"this_property": ["Our DFT code, PBEsol+U DFPT permittivity and Born charges with their ground state (10 atoms, 6×6×6 k-mesh, 6×6×6 k-mesh for the field's response in a reduced basis, spin-polarised): 2.4 min on 16 vCPUs (AMD EPYC).", "pydefect, image-charge correction: 3 s on 4 vCPUs (AMD EPYC).", "Its runs, timed or not, include those on its reference."]}}